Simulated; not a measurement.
{"formula": "Cs2TeF7", "space_group": "C2/c", "property": "relaxed structure and formation energy", "method": {"name": "r²SCAN", "program": "dft", "known_error": "On oxides and halides in our tests, it missed measured formation enthalpies by 0.07 eV per atom and volumes by 1% on average. Its competing phases and elements may have used any of our builds. Put on one zero, their energies agreed within 0.13 meV per atom in nine of ten, but about one magnetic run in fifty ended in another state."}, "notes": ["The values with spin–orbit coupling rest on a further run, with no atom moved and the spins started along c. All the others leave it out.", "The hull is built from a list of measured and predicted phases of these elements, in the same method. Most of those were relaxed by a learned potential and then loosely by DFT, which in a few left the potential's cell as it was.", "A label such as F1 counts that element's sites, in the structure's order.", "The formation energy is relative to bcc Cs, trigonal Te and F₂ molecules.", "r²SCAN can choose the wrong magnetic order, or give one to a crystal that really has none."], "caution": "Some of these results are doubtful; see the notes after them.", "structure": {"cell": {"a": 15.285, "b": 6.905, "c": 9.827, "beta": 132.34}, "sites": [["Cs", "8f", 0.1696, 0.0319, 0.2447], ["Te", "4e", 0, 0.5455, 0.25], ["F", "4e", 0, 0.8353, 0.25], ["F", "8f", 0.0741, 0.3798, 1.0038], ["F", "8f", 0.1002, 0.2997, 0.4111], ["F", "8f", 0.1542, 0.4028, 0.8197]], "relaxed_in": "r²SCAN", "before_relaxation": {"source": "a calculated one from the Alexandria database", "space_group": "C2/c", "cell": {"a": 15.142, "b": 7.379, "c": 10.549, "beta": 131.16}, "sites": [["Cs", "8f", 0.1778, 0.0662, 0.2637], ["Te", "4e", 0, 0.5913, 0.25], ["F", "4e", 0, 0.8674, 0.25], ["F", "8f", 0.0848, 0.3538, 0.9939], ["F", "8f", 0.1077, 0.3615, 0.3772], ["F", "8f", 0.144, 0.3519, 0.7805]]}}, "values": {"formation_energy_eV_per_atom": -2.514, "energy_above_hull_meV_per_atom": 42, "cohesive_energy_eV_per_atom": 3.49, "band_gap_eV": 0.68, "gap_is_direct": false, "least_direct_gap_eV": 0.78, "density_g_per_cm3": 4.56, "volume_Å3_per_atom": 19.17, "magnetic_order": "antiferromagnetic", "kind_of_order_is_decided_in_this_method": false, "net_moment_μB_per_formula_unit": 0.0, "formation_energy_with_spin_orbit_eV_per_atom": -2.505, "band_gap_with_spin_orbit_eV": 0.68, "dimensions_of_bonding": 3, "is_polar": false, "nearest_neighbours_Å": {"Te–F": 1.99, "Cs–F": 2.96}, "neighbours": {"Cs": "9 F at 2.96 to 3.53 Å [2 more F at 3.77 to 3.78 Å]", "Te": "7 F (4 at 1.99, 1 at 2.00 and 2 at 2.11 Å)", "F1": "1 Te at 2.00 Å and 2 Cs at 2.96 Å", "F2": "1 Te at 1.99 Å and 2 Cs at 2.98 and 3.08 Å", "F3": "1 Te at 2.11 Å and 3 Cs (1 at 3.02, 1 at 3.09 and 1 at 3.53 Å)", "F4": "1 Te at 1.99 Å and 3 Cs (1 at 3.14, 1 at 3.19 and 1 at 3.29 Å)"}, "lowest_mixture_of_other_formulas": [{"formula": "Cs3TeF8", "space_group": "P6_3mc", "share_of_atoms": 0.4, "formation_energy_eV_per_atom": -2.604, "structure_is_by_analogy": true}, {"formula": "CsTeF7", "space_group": "Pa-3", "share_of_atoms": 0.3, "formation_energy_eV_per_atom": -2.384, "structure_is_by_analogy": true}, {"formula": "Cs2TeF6", "space_group": "P31c", "share_of_atoms": 0.3, "formation_energy_eV_per_atom": -2.662, "structure_is_from": "our own calculations"}], "energy_above_that_mixture_meV_per_atom": 42}, "notes_on_the_results": {"notes": ["DFT reaches this structure both by itself and after a learned potential has taken the relaxation's first steps. No distortion of lower symmetry was looked for, except any that an order of spins or orbitals brings, so the crystal may be unstable against one.", "The crystal's relaxation moved far from the starting structure.", "The magnetic order is undecided, since the lowest states are too close to rank with confidence.", "The gap depends on the order: in r²SCAN and on the same k-points, another state, with a net moment of 1.0 μB per formula unit, has a gap that is 0.26 eV narrower.", "The band gap is indirect, from a point near k = (0, 0.67, 0) to Γ. The least direct gap lies at the zone-boundary point k = (1, 0, −0.5). Here k is in the reciprocal axes of the conventional cell.", "Where a spin is spread over several atoms, as here, the gap in r²SCAN was typically about half of HSE06's in our tests.", "By the formula's charges, its Te has a partly filled s shell, so in the real crystal those ions may split into two valences, and have no moments. In our tests the lowest forms of BaBiO₃, SrBiO₃ and BiO₂ had two Bi sites and no moments."]}, "run_times": {"relaxation_and_ground_state": ["The learned potential PET-MAD, first guess at the structure, which DFT may not use (20 atoms): 16 s on 4 vCPUs (AMD EPYC).", "r²SCAN single point, 4 runs (20 atoms): from 9 s (36 k-points, light settings) to 16 s (24 k-points, spin-polarised) on 4 vCPUs (AMD EPYC), summing to 53 s.", "r²SCAN single point, 17 runs (spin-polarised): from 6 s (20 atoms, 36 k-points, light settings) to 25 s (20 atoms, 108 k-points) on 16 vCPUs (AMD EPYC), summing to 3.6 min.", "r²SCAN relaxation, 5 runs (20 atoms, spin-polarised): from 7 s (24 k-points, 2 steps) to 40 s (45 k-points, 11 steps) on 16 vCPUs (AMD EPYC), summing to 99 s.", "r²SCAN single point with band energies, 3 runs (20 atoms, spin-polarised): from 12 s (36 k-points, bands at 11 k-points) to 54 s (108 k-points, bands at 116 k-points) on 16 vCPUs (AMD EPYC), summing to 1.8 min.", "r²SCAN+SOC single point with band energies (20 atoms, 36 k-points, bands at 11 k-points): 37 s on 16 vCPUs (AMD EPYC).", "Together these used 2.1 vCPU-hours."]}}